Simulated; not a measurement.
{"formula": "Y3Zr2N4", "space_group": "P-3m1", "property": "band gap", "method": {"name": "HSE06, without phonons or spin–orbit coupling", "program": "dft", "known_error": "In our tests HSE06 left no gap in two magnets that are measured to have one of about 1 eV or more."}, "notes": ["The calculation keeps the crystal's symmetry, so it could miss a gap that needs orbitals or charges to order, or atoms to pair."], "caution": "The crystal's structure or ground state is in some doubt; see the notes after the results.", "values": {"band_gap_eV": 0.0, "sizes_of_the_largest_moments_within_atomic_spheres_μB": {"Y": 0.12}}, "structure": {"cell": {"a": 3.352, "c": 13.969}, "sites": [["Y", "1a", 0, 0, 0], ["Y", "2d", "1/3", "2/3", 0.386], ["Zr", "2d", "1/3", "2/3", 0.8037], ["N", "2c", 0, 0, 0.2848], ["N", "2d", "1/3", "2/3", 0.1033]], "relaxed_in": "r²SCAN+rVV10", "starting_structure": "a calculated one from the Alexandria database"}, "ground_state": {"method": "r²SCAN+rVV10", "program": "dft", "energy_above_hull_meV_per_atom": 44, "band_gap_eV": 0.0, "magnetic_order": "antiferromagnetic"}, "notes_on_the_results": {"notes": ["The remaining notes are on the crystal's structure and ground state.", "Only some starts reach its moments, and DFT often gives such a metal moments that the real one lacks, so this one's may not be real."]}, "run_times": {"this_property": ["HSE06 single point with band energies (9 atoms, 144 k-points, bands at 7 k-points, spin-polarised): 3.8 min on 16 vCPUs (AMD EPYC)."]}}